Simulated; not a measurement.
{"formula": "V12WSn3", "space_group": "Pmmm", "property": "Bader charges", "method": {"name": "r²SCAN, with Bader's analysis of the density", "program": "our DFT code", "known_error": "In our tests on over 100 crystals, our DFT code's and VASP's mean charges of an element differed by 0.01 e in the median, and by about 0.3 e at most, in perchlorates, where our DFT code's match a calculation with all the electrons."}, "notes": ["Sites are numbered by element in the order of the structure's list, and are given only where an element's atoms differ by 0.05 e or more.", "A Bader charge is not an oxidation state: in a salt it's usually smaller, and in an alloy it also counts how the atoms share the space.", "Our own script averages the atoms' charges, and gives any maximum of the density on a bond between two like atoms of a non-metal or metalloid to those atoms.", "Electrons between the atoms, as in an electride, count as an atom's unless the density has a maximum there.", "The values leave out spin–orbit coupling."], "caution": "The crystal's structure or ground state is in some doubt; see the notes after the results.", "values": {"mean_charges_e": {"V": 0.44, "W": -1.6, "Sn": -1.22}, "charges_of_unlike_sites_e": {"V1": 0.48, "V2": 0.42, "V3": 0.47, "V4": 0.4, "V5": 0.43}, "mean_basin_volumes_Å3": {"V": 12.5, "W": 22.1, "Sn": 22.0}}, "structure": {"cell": {"a": 4.915, "b": 4.926, "c": 9.818}, "sites": [["V", "2i", 0.26, 0, 0], ["V", "2j", 0.2505, 0, 0.5], ["V", "2r", 0, 0.5, 0.1178], ["V", "2r", 0, 0.5, 0.3726], ["V", "4v", 0.5, 0.2594, 0.241], ["W", "1f", 0.5, 0.5, 0], ["Sn", "1h", 0.5, 0.5, 0.5], ["Sn", "2q", 0, 0, 0.2488]], "relaxed_in": "r²SCAN", "starting_structure": "a calculated one from the Alexandria database"}, "ground_state": {"method": "r²SCAN", "program": "our DFT code", "energy_above_hull_meV_per_atom": 32, "magnetic_order": "antiferromagnetic"}, "notes_on_the_results": {"notes": ["The remaining notes are on the crystal's structure and ground state.", "DFT often gives a metal weak moments that the real one lacks, so this one's may not be real.", "In its magnetic order, a distortion strains the crystal by up to 0.3% and shifts atoms by up to 0.02 Å, which is averaged out in the structure that is given."]}, "run_times": {"this_property": ["Our DFT code, r²SCAN single point with Bader charges (16 atoms, 392 k-points, spin-polarised): 6.8 min on 16 vCPUs (AMD EPYC)."]}}